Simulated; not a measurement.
{"formula": "VMoO5", "space_group": "P4/n", "property": "infrared spectrum", "method": {"name": "PBEsol+U (U = 4.38 eV on Mo and 2.4 eV on V), from the harmonic vibrations at Γ and the Born charges", "program": "dft", "known_error": "In our tests of r²SCAN on 200 measured infrared and Raman lines of 41 crystals, half of the frequencies were within 1.6% and nine in ten within 7%, soft ones worst, but no intensity was compared with a measurement; none of those tests was in PBEsol+U."}, "notes": ["By symmetry, the optical modes are 5Ag + 4Bg + 6Eg, seen in Raman spectra alone; 5Au + 5Eu, seen in infrared spectra alone; and 3Bu, seen in neither.", "The lines are at their harmonic, transverse frequencies. Stability away from Γ wasn't calculated. Only some are described one by one, mostly the strongest. Intensities are areas, averaged over directions and for a mole of the formula as it's written. A relative one has the largest as 100, and is null where symmetry forbids the line. Brackets give the direction of the field that is absorbed. Only the main shares of the kinetic energy are given. A line with no motion named may still stretch bonds.", "The remaining notes are on the crystal's structure and ground state.", "r²SCAN+U+rVV10 can choose the wrong magnetic order, or give one to a crystal that really has none.", "A U can give moments to a compound with one d electron that really has none, as it does the metal SrVO₃, and VO₂, whose ions really pair."], "structure": {"origin_choice": 2, "cell": {"a": 6.553, "c": 4.127}, "sites": [["V", "2c", 0.25, 0.25, 0.3434], ["Mo", "2a", 0.25, 0.75, 0], ["O", "2c", 0.25, 0.25, 0.7326], ["O", "8g", 0.0367, 0.6911, 0.7563]], "relaxed_in": "r²SCAN+U+rVV10 (U = 1 eV on V and 2.7 eV on Mo)", "starting_structure": "a measured one from the Crystallography Open Database"}, "values": {"infrared_active_lines": 10, "strongest_line_cm-1": 826, "its_intensity_km_per_mol": 4251, "total_intensity_km_per_mol": 7128, "highest_polar_longitudinal_frequency_cm-1": 1015, "lines": [{"frequency_cm-1": 67, "symmetry": "Ag", "relative_intensity": null, "raman_active": true, "kinetic_energy": "O 98%"}, {"frequency_cm-1": 306, "symmetry": "Eu (⊥ c)", "relative_intensity": 4, "raman_active": false, "kinetic_energy": "O 76%, Mo 19%"}, {"frequency_cm-1": 376, "symmetry": "Au (∥ c)", "relative_intensity": 3, "raman_active": false, "kinetic_energy": "O 74%, Mo 26%"}, {"frequency_cm-1": 388, "symmetry": "Eu (⊥ c)", "relative_intensity": 29, "raman_active": false, "kinetic_energy": "V 63%, O 29%"}, {"frequency_cm-1": 826, "symmetry": "Eu (⊥ c)", "relative_intensity": 100, "raman_active": false, "kinetic_energy": "O 81%, Mo 18%"}, {"frequency_cm-1": 919, "symmetry": "Au (∥ c)", "relative_intensity": 29, "raman_active": false, "kinetic_energy": "O 81%"}, {"frequency_cm-1": 966, "symmetry": "Au (∥ c)", "relative_intensity": 2, "raman_active": false, "kinetic_energy": "O 81%", "motion": "stretches V–O"}], "all_absorbing_lines_cm-1": [200, 222, 241, 272, 306, 376, 388, 826, 919, 966], "their_relative_intensities": [0, 1, 0, 0, 4, 3, 29, 100, 29, 2]}, "ground_state": {"method": "r²SCAN+U+rVV10", "program": "dft", "energy_above_hull_meV_per_atom": 5, "magnetic_order": "antiferromagnetic"}, "notes_on_the_results": {"notes": ["Perturbation theory here doesn't take r²SCAN+U+rVV10 with spin, so the crystal was relaxed again in PBEsol+U, with a U of 4.38 eV on Mo and 2.4 eV on V. These results are for that crystal, and the structure that is given is the one from which it began. The new cell is 7.8% larger, and its gap on the k-mesh is 1.68 eV.", "The Born charges, as means over directions and each element's atoms, are 4.46 for V, 4.58 for Mo and −1.81 for O.", "The remaining notes are on the crystal's structure and ground state.", "An estimate puts this formula's other structure higher. It rests on a stored DFT result in the DFT code's r²SCAN+U, shifted by a fit to the scale of the DFT code's r²SCAN+U+rVV10. Only the shift depends on a structure that a learned potential relaxed."]}, "run_times": {"this_property": ["PBEsol+U single point, 4 runs (14 atoms, spin-polarised): from 6 s to 10 s (both of those: 24 k-points, light settings) on 4 vCPUs (AMD EPYC), summing to 32 s.", "PBEsol+U search for the lowest filling of the orbitals, 2 runs (14 atoms, 16 k-points, spin-polarised, light settings): 4 to 5 s each on 4 vCPUs (AMD EPYC).", "PBEsol+U relaxation, 2 runs (14 atoms, 48 k-points, spin-polarised): 26 s (4 steps) and 95 s (13 steps) on 4 vCPUs (AMD EPYC).", "PBEsol+U relaxation (14 atoms, 192 k-points, spin-polarised, 2 steps): 13 s on 16 vCPUs (AMD EPYC).", "PBEsol+U single point with band energies (14 atoms, 192 k-points, bands at 70 k-points, spin-polarised): 27 s on 16 vCPUs (AMD EPYC).", "PBEsol+U single point with band energies, 2 runs (14 atoms, 192 k-points, spin-polarised): 31 s (bands at 6 k-points) and 33 s (bands at 16 k-points) on 4 vCPUs (AMD EPYC).", "PBEsol+U DFPT Γ-point phonons, permittivity and Born charges with their ground state (14 atoms, 72 k-points, 288-point k-mesh for the field's response in a reduced basis, spin-polarised): 7.3 min on 16 vCPUs (AMD EPYC).", "Together these used 2.4 vCPU-hours."]}}